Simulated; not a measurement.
{"formula": "Si", "space_group": "Pm-3n", "property": "spin–orbit splittings at the band edges", "method": {"name": "r²SCAN with spin–orbit coupling", "program": "dft", "known_error": "In our tests on 11 semiconductors with no atom heavier than tellurium, r²SCAN's split-off energies were typically 5% under the measured ones (in Carrier and Wei, arXiv:cond-mat/0403409), while its gaps are usually too narrow, and its spin splittings have had only one test against measurement (Sakano et al., arXiv:1205.3005)."}, "notes": ["The bands, and so the gap, were made self-consistent with spin–orbit coupling, with no atom moved.", "The crystal has an inversion, which with time reversal keeps every level twofold, so no band's spins are split.", "Coordinates of k are in the reciprocal axes of the conventional cell.", "The remaining notes are on the crystal's structure and ground state.", "The gap in r²SCAN is typically 20 to 30% too narrow, by our tests."], "caution": "The crystal's structure or ground state is in some doubt; see the notes after the results.", "structure": {"cell": {"a": 10.188}, "sites": [["Si", "6c", 0.25, 0, 0.5], ["Si", "16i", 0.1837, 0.1837, 0.1837], ["Si", "24k", 0, 0.3079, 0.1172]], "relaxed_in": "r²SCAN", "starting_structure": "a calculated one from the Alexandria database"}, "values": {"r²SCAN_gap_without_the_coupling_eV": 1.42, "r²SCAN_gap_with_the_coupling_eV": 1.42, "valence_top_at": "near k = (0.25, 0, 0)", "conduction_bottom_at": "near k = (0.33, 0, 0)", "valence_spin_splitting_meV": 0, "valence_spin_splitting_coefficient_α_eV_Å": 0, "conduction_spin_splitting_meV": 0, "conduction_spin_splitting_coefficient_α_eV_Å": 0}, "measured": ["Measured on Si (diamond structure, Fd-3m): band gap 1.1 eV (0 K).", "Measured on Si (crystalline, Fd-3m): band gap 1.1 eV.", "Measured on Si (adamantine, Fd-3m): band gap 1.12 eV (300 K)."], "ground_state": {"method": "r²SCAN", "program": "dft", "energy_above_hull_meV_per_atom": 93, "magnetic_order": "none"}, "notes_on_the_results": {"notes": ["Without the coupling, neither edge is a threefold level that lies clear of the other bands, so no split-off energy is given.", "The remaining notes are on the crystal's structure and ground state.", "Another structure of this formula, a measured one (COD 4104917) in space group Fd-3m, lies 93 meV per atom below the crystal."]}, "run_times": {"this_property": ["r²SCAN+SOC single point with band energies (46 atoms, 3×3×3 k-mesh, with a search for the band edges over many further k-points): 32 s on 16 vCPUs (AMD EPYC)."]}}